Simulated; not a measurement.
{"formula": "Li3Zn2SbO6", "space_group": "C2/m", "property": "orbital make-up of the electronic states", "method": {"name": "r²SCAN, with Löwdin's projections of the states", "program": "our DFT code", "known_error": "In our tests on 61 crystals, our DFT code and VASP agreed within 0.05 eV on a centre and 1 point on a share nine times in ten, but another choice of orbitals often changes a share by 10 to 60% of itself, and typically moves a centre by 0.1 eV, or by 0.3 for an early metal's d and 0.7 for a metal's p."}, "notes": ["Our DFT code projects the states on free atoms' orbitals, made orthogonal by Löwdin's method, and our own script averages over energy, so counts and shares are approximate.", "A shell's centre is the mean energy of the middle 80% of its filled states, over all its element's atoms, and its marks are the means around their 10% and 90% points. Its count includes its share of the bonds, so a formally empty shell has one too.", "What a shell has below the lowest energy that is counted, as in the 2s bands of N, O and F, is left out, so its count can be short.", "In our tests against measurement (in arXiv:1505.05245 and arXiv:2007.11150), r²SCAN put the d states of Zn and Cd 1.6 to 3.2 eV too high.", "Energies are from the valence-band top, and states are counted down to −12 eV, or −17 for Zn 3d and Sb 5s. A shell may have gaps between its marks, so its centre is a mean and needn't be a level. Weight in a distant band can pull a mark far out, and the centre too.", "The shares of the highest filled and the lowest empty state are means over any states that are degenerate with them. Those within 0.3 eV can differ, since a flatter band nearby can outweigh that state.", "These states are calculated without spin–orbit coupling, which would split Sb 5p.", "The remaining notes are on the crystal's structure and ground state.", "The gap in r²SCAN is typically 20 to 30% too narrow, by our tests."], "caution": "Some of these results are doubtful; see the notes after them.", "structure": {"cell": {"a": 5.246, "b": 9.035, "c": 5.181, "beta": 110.21}, "sites": [["Li", "2a", 0, 0, 0], ["Li", "4g", 0, 0.329, 0], ["Zn", "4h", 0, 0.1664, 0.5], ["Sb", "2d", 0, 0.5, 0.5], ["O", "4i", 0.263, 0, 0.7284], ["O", "8j", 0.235, 0.3425, 0.7356]], "relaxed_in": "r²SCAN", "starting_structure": "a calculated one from the Materials Project"}, "values": {"filled_shells": {"Zn 3d": {"electrons_per_atom": 9.9, "centre_eV": -4.33, "lower_mark_eV": -5.3, "upper_mark_eV": -2.2}, "Sb 5s": {"electrons_per_atom": 0.7, "centre_eV": -7.87, "lower_mark_eV": -8.0, "upper_mark_eV": -6.5}, "Sb 5p": {"electrons_per_atom": 1.1, "centre_eV": -4.72, "lower_mark_eV": -5.7, "upper_mark_eV": -2.8}, "O 2p": {"electrons_per_atom": 5.2, "centre_eV": -2.55, "lower_mark_eV": -5.4, "upper_mark_eV": -0.5}}, "shares_within_0.3_eV_of_the_valence_band_top_percent": {"O 2p": 82, "Zn 3d": 16, "the rest": 2}, "shares_within_0.3_eV_of_the_conduction_band_bottom_percent": {"O 2p": 20, "Sb 5s": 13, "the rest": 66}, "shares_of_the_highest_filled_state_percent": {"O 2p": 83, "Zn 3d": 16, "the rest": 1}, "shares_of_the_lowest_empty_state_percent": {"O 2p": 17, "Sb 5s": 13, "the rest": 71}}, "ground_state": {"method": "r²SCAN", "program": "our DFT code", "energy_above_hull_meV_per_atom": 13, "magnetic_order": "none"}, "notes_on_the_results": {"notes": ["The rest of the states lies in shells that aren't named, such as most elements' outer s, or in no orbital, as between the atoms. At the conduction-band bottom it is so large that the named shells are a poor description. Most metals' empty p shells aren't projected on, so their neighbours' counts and shares take in part of that weight."]}, "run_times": {"this_property": ["Our DFT code, r²SCAN single point with density of states (12 atoms, 180 k-points, 2,028-point k-mesh for the density of states): 18 s on 16 vCPUs (AMD EPYC)."]}}